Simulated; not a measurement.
{"formula": "YTiO3", "space_group": "Pnma", "property": "the optical frequencies, with the atoms that move in each", "method": {"name": "lattice dynamics at Γ, starting from the crystal as relaxed in revPBE+D3", "program": "our DFT code", "run_in": "revPBE+D3", "as_run": ["Our DFT code calculated the vibrations at Γ by perturbation theory in revPBE+D3, for the relaxed crystal, in its magnetic order."], "in_general": "The harmonic frequencies at the zone centre of the primitive cell are calculated in the ground state's own method and magnetic order, for a metal or an insulator. They leave out the longitudinal shift, anharmonicity and the rest of the zone, so they can't show that a crystal is stable. Against 15 or more crystals' measurements, r²SCAN's and HSE06's highest frequency was typically 2 or 3% off, more if soft. Our DFT code gives the force constants, or VASP the forces on displaced atoms, from which our own scripts take them. The scripts impose the crystal's symmetry and the acoustic sum rule, and find the modes.", "caveats": ["The ground state's runs didn't search the filling of the open d or f shell, so a state of lower energy, perhaps with a gap, may have been missed."]}, "notes": ["Our DFT code calculated the vibrations at Γ by perturbation theory in revPBE+D3, for the relaxed crystal, in its magnetic order."], "structure": {"cell": {"a": 5.681, "b": 7.605, "c": 5.281}, "sites": [["Y", "4c", 0.0735, 0.25, 0.4766], ["Ti", "4a", 0, 0, 0], ["O", "4c", 0.4549, 0.25, 0.6227], ["O", "8d", 0.1963, 0.5577, 0.6881]], "relaxed_in": "revPBE+D3", "starting_structure": "a measured one from the Crystallography Open Database"}, "values": {"lowest_optical_vibration_at_Γ_in_cm⁻¹": 94, "highest_vibration_at_Γ_without_the_longitudinal_shift_in_cm⁻¹": 536}, "notes_on_the_results": {"notes": ["Optical vibrations at Γ in cm⁻¹, each with the element that has the largest share of its kinetic energy: 94 (67% Y), 131 (92% Y), 132 (74% Y), 141 (92% Y), 146 (73% Y), 149 (72% Y), 157 (94% Y), 168 (83% Y), 170 (42% Ti), 170 (50% O), 188 (72% Ti), 194 (45% Y), 206 (97% Y), 222 (86% Ti), 223 (37% Y), 239 (68% Ti), 258 (79% O), 269 (81% O), 273 (61% O), 283 (88% O), 284 (51% Ti), 298 (77% Ti), 305 (97% O), 311 (99% O), 312 (95% O), 317 (70% O), 323 (59% Ti), 328 (69% Ti), 336 (94% O), 339 (94% O), 343 (67% O), 345 (63% Ti), 351 (75% Ti), 356 (53% O), 358 (76% O), 389 (84% O), 401 (74% Ti), 402 (100% O), 423 (96% O), 424 (99% O), 424 (91% O), 453 (100% O), 458 (100% O), 469 (98% O), 471 (89% O), 481 (100% O), 484 (100% O), 487 (89% O), 492 (97% O), 496 (82% O), 511 (92% O), 514 (99% O), 516 (94% O), 517 (85% O), 521 (100% O), 523 (92% O), 536 (99% O).", "Each element's frequency in cm⁻¹, if one of its atoms moved in every primitive cell, all in step, with the other atoms held, as a root mean square over sites and directions: Y 185, Ti 301 and O 403. The root mean square of all the frequencies at Γ, with the three acoustic ones as zero, is 350 cm⁻¹."]}, "run_times": {"this_calculation": ["Our DFT code, revPBE+D3 DFPT Γ-point phonons with their ground state (20 atoms, 420 k-points, spin-polarised): 1.7 h on 16 vCPUs (Intel Xeon)."]}}